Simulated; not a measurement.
{"formula": "Ca3Zr3WN8", "space_group": "R-3m", "property": "elastic stiffness", "method": {"name": "r²SCAN, from the stresses under strains of about 1% with the atoms relaxed, at 0 K", "program": "dft", "known_error": "In our tests of r²SCAN on semiconductors and insulators without moments, the bulk modulus was typically 6% from the measured one (167 crystals), and the shear modulus 4%, mostly too high (57)."}, "notes": ["The constants are the independent ones, in Voigt's notation, with x along a and y in the plane of a and b.", "The first three moduli are a polycrystal's, as Hill's means of Reuss's and Voigt's bounds, and they give the sound speeds and the Debye temperature. The hydrostatic bulk modulus is a single crystal's, in the limit of zero pressure. The minimum conductivity is Cahill's estimate of what vibrations alone would carry in the same solid fully disordered, at high temperature, and isn't the crystal's.", "An elastically stable crystal can still have unstable vibrations.", "The values leave out spin–orbit coupling."], "values": {"bulk_modulus_GPa": 167, "shear_modulus_GPa": 122, "young_modulus_GPa": 294, "poisson_ratio": 0.21, "elastically_stable": true, "elastic_constants_GPa": {"C11": 385, "C12": 91.6, "C13": 66.2, "C33": 302, "C44": 96.6, "C14": -5.2}, "density_g_per_cm3": 5.64, "hydrostatic_bulk_modulus_GPa": 166, "bulk_modulus_bounds_GPa": [166, 169], "shear_modulus_bounds_GPa": [119, 124], "universal_anisotropy_index": 0.23, "bulk_over_shear_modulus": 1.37, "young_moduli_along_x_y_z_GPa": [354, 354, 283], "linear_compressibilities_along_x_y_z_per_TPa": [1.75, 1.75, 2.55], "longitudinal_sound_speed_km_per_s": 7.65, "transverse_sound_speed_km_per_s": 4.65, "mean_sound_speed_km_per_s": 5.14, "debye_temperature_K": 641, "minimum_lattice_thermal_conductivity_W_per_m_K": 1.7}, "structure": {"cell": {"a": 6.464, "c": 16.846}, "sites": [["Ca", "9d", 0.5, 0, 0.5], ["Zr", "9e", 0.5, 0, 0], ["W", "3a", 0, 0, 0], ["N", "6c", 0, 0, 0.2621], ["N", "18h", 0.1543, 0.8457, 0.0664]], "relaxed_in": "r²SCAN", "starting_structure": "a calculated one from the Alexandria database"}, "ground_state": {"method": "r²SCAN", "program": "dft", "energy_above_hull_meV_per_atom": 50, "magnetic_order": "none"}, "notes_on_the_results": {"notes": ["The remaining notes are on the crystal's structure and ground state.", "At its size, the gap in r²SCAN is typically 20 to 40% too narrow, by our tests, and can be under half the real one."]}, "run_times": {"this_property": ["r²SCAN relaxation in a fixed cell for the elastic constants, 4 runs (15 atoms, 320 k-points): from 19 s to 27 s (both of those: 3 steps) on 16 vCPUs, summing to 89 s."]}}